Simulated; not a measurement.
{"formula": "ZnSnVF6", "space_group": "P-31c", "property": "refractive index and optical absorption", "method": {"name": "r²SCAN+U by independent particles, moved to HSE06's gap, without excitons, local fields, phonons or spin–orbit coupling", "program": "dft", "known_error": "We have no test on magnets, and in our tests on 54 other crystals with direct gaps over 1.2 eV, it missed the refractive index measured below the gap by 3% on average."}, "notes": ["In a magnet one shift for all transitions is crude, and those within an ion's own shell, which colour many such crystals, are missing.", "The onsets share the error of HSE06's gap. In our tests on 44 magnetic insulators of 3d metals, HSE06 missed the measured gap, mostly an edge of absorption, by 0.7 eV on average, and was usually too wide.", "The remaining notes are on the crystal's structure and ground state.", "In our tests on five chlorides and bromides, the gap in r²SCAN with a U was up to 1.5 eV too narrow. We have tested no fluoride, whose gap may be several eV too narrow.", "r²SCAN+U can choose the wrong magnetic order, or give one to a crystal that really has none."], "caution": "The crystal's structure or ground state is in some doubt; see the notes after the results.", "structure": {"cell": {"a": 5.416, "c": 10.153}, "sites": [["Zn", "2c", "1/3", "2/3", 0.25], ["Sn", "2b", 0, 0, 0], ["V", "2d", "2/3", "1/3", 0.25], ["F", "12i", 0.0072, 0.362, 0.1414]], "relaxed_in": "r²SCAN+U (U = 1 eV on V)", "starting_structure": "a calculated one from the Alexandria database"}, "values": {"refractive_index_at_long_wavelengths": 1.67, "electronic_permittivity": 2.8, "refractive_index_at_589_nm": 1.71, "birefringence_at_long_wavelengths": 0.001, "birefringence_at_589_nm": 0.001, "abbe_number": 23, "onset_of_direct_absorption_at_1_per_μm_eV": 3.12, "onset_above_band_gap_eV": 0.42, "onset_of_direct_absorption_at_10_per_μm_eV": 5.48, "direct_absorption_at_589_nm_per_μm": 0, "efficiency_of_an_ideal_solar_cell_0.5_μm_thick_by_direct_absorption_percent": 3.1}, "ground_state": {"method": "r²SCAN+U", "program": "dft", "energy_above_hull_meV_per_atom": 76, "magnetic_order": "ferromagnetic", "kind_of_order_is_decided_in_this_method": false}, "notes_on_the_results": {"notes": ["Every transition is moved up by 0.95 eV, which makes the least direct gap 2.78 eV, as in HSE06. The band gap in HSE06 is 2.70 eV, and without phonons nothing is absorbed between the two.", "The transition across r²SCAN+U's least direct gap, at Γ, is weak: its Kane energy 2|p|²/m is 0.03 eV, as a mean over polarisations (0.04 across c and 0.00 along c). That is summed over the 2 transitions within about 0.03 eV of the lowest. The first transition at that point whose mean Kane energy is 1 eV or more lies 2.46 eV higher.", "Direct absorption that is under 1 per μm, but can still matter in a thick piece, begins at the least direct gap of 2.78 eV.", "Some polarisation reaches 1 per μm at 3.08 eV, and at 3.22 eV all of them do, a spread of 0.14 eV. By axis, it is first reached at 3.08 eV across c and 3.22 eV along c.", "Up to 10 eV, the mean ε₂, smoothed, has peaks of 0.27 at 4.3 eV, 2.9 at 6.1 eV, 3.5 at 6.9 eV and 2.3 at 9.0 eV.", "Sunlight (AM1.5G) offers 4.0 mA/cm² above the band gap of 2.70 eV, of which a film 500 nm thick on a mirror, with no reflection at its front, absorbs 1.4 by direct transitions. With only the radiative loss of a perfect absorber with that gap, a film's efficiency would be 3.1%.", "The remaining notes are on the crystal's structure and ground state.", "The magnetic order is undecided, since the lowest states are too close to rank with confidence.", "The gap depends on the order: in r²SCAN+U and on the same k-points, another state, with opposed spins and no net moment, has a gap that is 0.11 eV wider."]}, "run_times": {"this_property": ["HSE06 single point with band energies (18 atoms, 32 k-points, bands at 1 k-point, spin-polarised): 46 s on 16 vCPUs (AMD EPYC).", "r²SCAN+U single point with independent-particle optics, 2 runs (18 atoms, 196 k-points, spin-polarised): 27 s (1 k-point for the optics, 37 empty bands) and 8.5 min (66 empty bands) on 16 vCPUs (AMD EPYC).", "Together these used 2.6 vCPU-hours."]}}